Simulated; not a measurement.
{"formula": "CaMn8S16", "space_group": "P-3m1", "property": "electric field gradients and quadrupole couplings", "method": {"name": "r²SCAN+rVV10", "program": "dft", "known_error": "In our tests on 74 crystals, none a known magnet or with a U, 83 quadrupole couplings lay typically 10% from the measured ones, but small ones can be far off, and in four salts with nearly degenerate d orbitals Fe's Mössbauer splittings were mostly 1.6 to 3 times too large."}, "notes": ["The gradients are for atoms at rest. Vzz is the tensor's principal value of largest size. A coupling is the size of eQVzz/h, for the isotope's tabulated quadrupole moment Q (Stone, IAEA, INDC(NDS)-0833, 2021). A site's number counts its element's sites in the structure's order.", "The gradients are those of the magnetic state, whose order, uneven filling of the orbitals or slight distortion can give a site a gradient or an asymmetry that the structure's symmetry forbids. Where it makes a site's atoms differ, the largest is given. An NQR line leaves out the hyperfine field of that order, which would split it.", "The remaining notes are on the crystal's structure and ground state.", "Without a U, r²SCAN+rVV10 can turn an insulating sulfide or selenide with moments into a metal, as r²SCAN did GaV₄S₈ in our tests, though most such metals had no gap in HSE06 either.", "r²SCAN+rVV10 can give a metal moments that are too large, or that the real one lacks, and can choose the wrong order."], "caution": "Some of these results are doubtful; see the notes after them.", "values": {"sites": {"Ca": {"Vzz_1e21_V_per_m2": -2.49, "asymmetry": 0.0, "isotope": "43Ca", "quadrupole_coupling_size_MHz": 2.45, "highest_NQR_line_MHz": 0.525}, "Mn1": {"Vzz_1e21_V_per_m2": 0.07, "asymmetry": 0.0, "Vzz_axis": "along c", "isotope": "55Mn", "quadrupole_coupling_size_MHz": 0.523, "highest_NQR_line_MHz": 0.157}, "Mn2": {"Vzz_1e21_V_per_m2": -0.56, "asymmetry": 0.01, "Vzz_axis": "towards a neighbouring S", "isotope": "55Mn", "quadrupole_coupling_size_MHz": 4.43, "highest_NQR_line_MHz": 1.33}, "S1": {"Vzz_1e21_V_per_m2": -1.04, "asymmetry": 0.0, "isotope": "33S", "quadrupole_coupling_size_MHz": 1.75, "highest_NQR_line_MHz": 0.874}, "S2": {"Vzz_1e21_V_per_m2": -2.44, "asymmetry": 0.0, "isotope": "33S", "quadrupole_coupling_size_MHz": 4.09, "highest_NQR_line_MHz": 2.05}, "S3": {"Vzz_1e21_V_per_m2": -1.82, "asymmetry": 0.57, "isotope": "33S", "quadrupole_coupling_size_MHz": 3.05, "highest_NQR_line_MHz": 1.6}, "S4": {"Vzz_1e21_V_per_m2": -1.72, "asymmetry": 0.27, "isotope": "33S", "quadrupole_coupling_size_MHz": 2.88, "highest_NQR_line_MHz": 1.46}}}, "structure": {"cell": {"a": 6.796, "c": 12.05}, "sites": [["Ca", "1a", 0, 0, 0], ["Mn", "2c", 0, 0, 0.2785], ["Mn", "6i", 0.4977, 0.5023, 0.2754], ["S", "2d", "1/3", "2/3", 0.1643], ["S", "2d", "1/3", "2/3", 0.6183], ["S", "6i", 0.1669, 0.8331, 0.3846], ["S", "6i", 0.167, 0.833, 0.8353]], "relaxed_in": "r²SCAN+rVV10", "starting_structure": "a guess, made by putting other elements into another crystal's structure, and relaxing or resizing it with learned potentials"}, "ground_state": {"method": "r²SCAN+rVV10", "program": "dft", "energy_above_hull_meV_per_atom": 34, "magnetic_order": "ferromagnetic", "kind_of_order_is_decided_in_this_method": false}, "notes_on_the_results": {"notes": ["At Mn1, a coarser mesh of k-points changes the gradient by 26%.", "At Mn2, a coarser mesh of k-points changes the gradient by 5%.", "By Löwdin's projections, Mn1's d orbitals hold 5.38 electrons, and dxy + dx²−y² − (dxz + dyz)/2 − dz² is +0.01, with z along the axis of Vzz; Mn2's d orbitals hold 5.37 electrons, and dxy + dx²−y² − (dxz + dyz)/2 − dz² is 0.00, with z along the axis of Vzz. These counts move charge from anions to cations, so they compare only between sites with like neighbours, and to about 0.03 electron. A positive imbalance makes Vzz more positive, but uneven p orbitals, which aren't counted, often outweigh it.", "At Ca, S1, S2, S3 and S4, a coarser mesh of k-points may change the gradient by up to a quarter, or by 0.04 × 10²¹ V/m² where it is small.", "The remaining notes are on the crystal's structure and ground state.", "The magnetic order is undecided, since the lowest states are too close to rank with confidence."]}, "run_times": {"this_property": ["r²SCAN+rVV10 single point with electric field gradients, 2 runs (25 atoms, spin-polarised): 45 s (144 k-points) and 61 s (243 k-points) on 16 vCPUs (AMD EPYC).", "r²SCAN+rVV10 single point (25 atoms, 256 k-points, spin-polarised): 74 s on 16 vCPUs (AMD EPYC).", "Together these used 48 vCPU-minutes."]}}